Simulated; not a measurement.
{"subject": "Diffusion of one Nb adatom at a close-packed step of Al(100)", "series": ["Adatoms at a close-packed step of Al(100), in which the adatom changes", "Nb adatoms at a close-packed step of metals' fcc (100) faces, in which the substrate's metal changes"], "substrate": "The cell has Al₈₀ and one adatom, in 11.28 × 12.93 Å at 84°, and is 23.8 Å high. It was cut from the fcc crystal (a = 3.990 Å in r²SCAN+rVV10), with close-packed rows along x, and its lowest 40 atoms are held. The slab is the vicinal (9 1 1) face, whose straight steps have no kinks and lie only four or five rows apart. The clean slab was relaxed in each semilocal method, also from one random shake, which found nothing lower by over 0.02 eV. No other reconstruction was tried, whatever the real face does.", "method": {"r²SCAN+rVV10": "Plane-wave PAW in the DFT code, with a cutoff of 450 eV (the middle of a smooth one), 3 × 3 k-points centred on Γ, Gaussian smearing of 0.15 eV extrapolated to zero, and a dipole correction. Spin is collinear, with a free moment. Each site and saddle is converged to 0.03 eV/Å on DFT's own forces, and each saddle's DFT curvature along its path is negative or nearly zero, unless a doubt says otherwise. Forces had an SCF tolerance of 1e-6 eV an atom, which is looser than the default. Each energy had the default, and the program's search for lower electronic states.", "PBEsol": "Converged in the same way at its own lattice constant (+0.6%), with a cutoff of 420 eV. It had a search of its own, from r²SCAN+rVV10's paths. Its search took in a site that another search had found, and that proved lower in this method.", "RPBE": "Converged in the same way at its own lattice constant (+1.9%), with a cutoff of 420 eV. r²SCAN+rVV10's points didn't give its barriers, so it had a search of its own, from those paths.", "search": "The learned potential PET-MAD-S v1.6.0, corrected to this case's 33 r²SCAN+rVV10 points, proposed the structures. From 20 unlike places it found 6 sites and traced 8 paths between sites, and 1 exchange with one surface atom, of which DFT followed the lowest if it came within about 0.6 eV of the hops. Every energy here is DFT's, but which sites a saddle joins, and the stability of each point in other directions, rest on that corrected potential.", "left_out": "The energies have no zero-point or thermal part, and no spin–orbit coupling. The cell is neutral, and the surface has no defects but those named."}, "known_errors": ["Against 5 measured barriers along steps, r²SCAN+rVV10's median error is 35% (0.27 eV), and against 10 measured Ehrlich–Schwoebel barriers it is 0.15 eV (120% of their mean size), with 0.68 eV the worst. PBEsol's are 39% and 136%, and RPBE's 30% and 98%. Always guessing the median measured value would err by 18% and 0.05 eV (44%), so both miss our marks. It was noticed afterwards that one measured descent probably counts from a trap at the step's brink. Counted so, r²SCAN+rVV10's median error falls to 0.10 eV (85%), which still misses. Real steps have kinks, at which descent can be easier. On flat faces, mostly of metals, r²SCAN+rVV10's barriers have a median error of 26% against 87 measurements, which misses our mark of 20%.", "Against 26 measured adsorption energies of metal atoms, nearly all on metals, r²SCAN+rVV10's median error is 26% (0.53 eV; always guessing the measured median gives 15%), and it binds too strongly in 21. That misses our mark of 10%.", "A harder search from other starts, begun on another potential, was made for 7 random cases of this sort (1 slower one had not ended, and may do worse). It changed none of 27 barriers by over 0.03 eV, and 1 more had a value in only one of the searches. Rearranged structures are only met by chance, and it met one over 0.1 eV below the usual search's lowest in none of those cases.", "In 4 random cases at steps, one more layer with a finer k-mesh and more vacuum changed barriers by a mean of 0.02 eV (4% of their mean size) and at most 0.05 eV, and adsorption energies by a mean of 0.01 eV (1% or less of their mean size) and at most 0.01 eV. It changed one case's Ehrlich–Schwoebel barriers by more, from +0.09 to -0.06 eV by a hop, and from -0.07 to -0.16 by exchange. Wider terraces weren't tried. "], "meanings": "An adsorption energy is from the clean slab and the free atom, and is negative where the atom binds. The terrace's hop runs along the step, between the first and second rows behind the edge's own. A barrier for descending counts from the lowest site at the brink, or from the terrace's if the brink has none. An Ehrlich–Schwoebel barrier is the descent's saddle less that of the terrace's hop. In an exchange the adatom takes the place of an atom of the edge, and pushes it out to the step's foot. Exchange on the terrace and along the foot isn't covered, though on some (100) faces it is the terrace's easier move.", "doubts": ["Some of these results are doubtful; see the notes after them."], "energies_eV": {"barrier for hopping along the step's foot": {"r²SCAN+rVV10": 0.326, "PBEsol": 0.245, "RPBE": 0.227}, "barrier for descending by a hop": {"r²SCAN+rVV10": 1.772, "PBEsol": 1.988, "RPBE": 1.672}, "barrier for descending by exchange": {"r²SCAN+rVV10": 0.087, "PBEsol": 0.024, "RPBE": 0.034}, "adsorption energy at the step's foot": {"r²SCAN+rVV10": -4.932, "PBEsol": -5.744, "RPBE": -4.689}}, "not_found": ["r²SCAN+rVV10 has no barrier for hopping on the terrace, as its search found no stable site or no path for that.", "PBEsol has no barrier for hopping on the terrace, as its search found no stable site or no path for that.", "RPBE has no barrier for hopping on the terrace, as its search found no stable site or no path for that.", "The adsorption energy in the rearranged structure isn't given in r²SCAN+rVV10, as a structure that it uses has a whole endless row of the surface slid along, which only so small a cell allows."], "agreement_between_methods": ["The barrier for hopping along the step's foot spans 0.099 eV among these 3 methods, or 37% of their mean size.", "The adsorption energy at the step's foot spans 1.055 eV among these 3 methods, or 21% of their mean size.", "Of descent by a hop and descent by exchange, descent by exchange is lower in r²SCAN+rVV10, PBEsol and RPBE.", "They agree on the sign of each energy that more than one of them gives."], "sites_and_saddles_in_r²SCAN+rVV10": {"site at the brink": {"nearest_neighbours_A": "2 Al at 2.62, 2 Al at 2.63", "distance_beyond_the_edge's_row_A": -1.3, "height_over_the_edge's_row_A": 1.6, "most_displaced_atom_of_the_slab": "Al, by 0.16 Å", "adatom's_Hirshfeld_moment_muB": 1.8, "cell's_moment_muB": 1.97, "change_in_the_work_function_eV": -0.5, "atoms_around_the_adatom_A": "Nb 0.00 0.00 0.00; Al -1.50 1.67 -1.36; Al 1.51 1.66 -1.36; Al -1.50 -1.25 -1.77; Al 1.50 -1.25 -1.77; Al 0.00 0.52 -3.46"}, "saddle of the descent by a hop": {"nearest_neighbours_A": "2 Al at 2.57, 1 Al at 2.90", "distance_beyond_the_edge's_row_A": 0.47, "height_over_the_edge's_row_A": 1.75, "most_displaced_atom_of_the_slab": "Al, by 1.03 Å, with its neighbours 2 Al at 2.70, 1 Al at 2.74, 1 Nb at 2.90 Å", "adatom's_Hirshfeld_moment_muB": 3.07, "cell's_moment_muB": 3.25, "change_in_the_work_function_eV": -0.65, "adatom's_rough_share_of_the_motion_along_the_path": 0.78, "atoms_around_the_adatom_A": "Nb 0.00 0.00 0.00; Al 1.82 -0.24 -1.80; Al -1.82 -0.27 -1.79; Al -0.02 1.66 -2.37; Al 1.38 -2.91 -2.16; Al -1.40 -2.94 -2.17; Al -0.01 -1.07 -3.89"}, "saddle of the descent by exchange": {"nearest_neighbours_A": "1 Al at 2.55, 1 Al at 2.56, 1 Al at 2.60, 1 Al at 2.63, 1 Al at 2.81", "distance_beyond_the_edge's_row_A": -1.22, "height_over_the_edge's_row_A": 1.05, "most_displaced_atom_of_the_slab": "Al, by 0.75 Å", "adatom's_Hirshfeld_moment_muB": 1.06, "cell's_moment_muB": 1.09, "change_in_the_work_function_eV": -0.32, "adatom's_rough_share_of_the_motion_along_the_path": 0.36, "atoms_around_the_adatom_A": "Nb 0.00 0.00 0.00; Al -1.24 2.09 -0.77; Al -1.30 -1.80 -1.28; Al 1.96 1.50 -0.81; Al 1.87 -1.42 -1.18; Al 0.30 0.34 -2.77; Al -2.45 0.39 -2.93; Al 0.40 3.24 -2.56"}, "site at the step's foot": {"nearest_neighbours_A": "1 Al at 2.65, 1 Al at 2.66, 1 Al at 2.71, 1 Al at 2.75, 1 Al at 2.76", "distance_beyond_the_edge's_row_A": 2.73, "height_over_the_edge's_row_A": -0.11, "most_displaced_atom_of_the_slab": "Al, by 0.13 Å", "adatom's_Hirshfeld_moment_muB": 1.84, "cell's_moment_muB": 2.2, "change_in_the_work_function_eV": -0.26, "atoms_around_the_adatom_A": "Nb 0.00 0.00 0.00; Al -1.43 -0.92 -2.03; Al 1.48 -0.92 -2.01; Al 0.04 -2.69 -0.32; Al -1.39 1.85 -1.49; Al 1.44 1.84 -1.47; Al -2.79 -2.63 -0.31; Al 0.03 0.83 -3.79; Al 2.87 -2.64 -0.31"}, "saddle along the step's foot": {"nearest_neighbours_A": "1 Al at 2.50, 2 Al at 2.71, 1 Al at 2.75", "distance_beyond_the_edge's_row_A": 2.36, "height_over_the_edge's_row_A": 0.0, "most_displaced_atom_of_the_slab": "Al, by 0.46 Å", "adatom's_Hirshfeld_moment_muB": 1.62, "cell's_moment_muB": 1.78, "change_in_the_work_function_eV": -0.24, "adatom's_rough_share_of_the_motion_along_the_path": 0.64, "atoms_around_the_adatom_A": "Nb 0.00 0.00 0.00; Al 0.00 -0.59 -2.43; Al 1.41 -2.30 -0.29; Al -1.41 -2.30 -0.29; Al 0.01 2.20 -1.65; Al 2.69 -0.39 -1.75; Al -2.69 -0.40 -1.76; Al -2.80 2.32 -1.56; Al 2.82 2.33 -1.57"}, "rearranged structure": {"nearest_neighbours_A": "2 Al at 2.72, 2 Al at 2.82, 3 Al at 2.83, 2 Al at 2.90", "distance_beyond_the_edge's_row_A": -0.11, "height_over_the_edge's_row_A": -0.06, "most_displaced_atom_of_the_slab": "Al, by 2.83 Å, with its neighbours 2 Al at 2.76, 2 Al at 2.82, 1 Al at 2.88, 1 Al at 2.90, 2 Al at 2.93 Å", "adatom's_Bader_charge_e": -0.16, "adatom's_Hirshfeld_moment_muB": 0.0, "change_in_the_work_function_eV": -0.12, "atoms_around_the_adatom_A": "Nb 0.00 0.00 0.00; Al 1.37 -0.86 -2.18; Al -1.38 -0.87 -2.18; Al 0.00 2.79 0.43; Al 2.82 -0.08 0.09; Al -2.82 -0.10 0.09; Al -1.45 1.83 -1.61; Al 1.45 1.83 -1.61; Al 1.39 -2.54 0.00; Al -1.38 -2.55 0.00; Al -0.01 0.91 -3.90"}}, "clean_surface": {"work_function_eV": {"r²SCAN+rVV10": 4.39, "PBEsol": 4.31, "RPBE": 4.2}}, "free_atom": {"moment_muB": {"r²SCAN+rVV10": 5.0, "PBEsol": 5.0, "RPBE": 5.0}, "has_fractional_occupations_in": ["PBEsol"]}, "notes_on_the_results": {"doubts": ["PBEsol converged on a lower minimum than the one given, which the search's last paths don't include, so it may have missed a lower site.", "The search met a structure in which the atom has gone beneath the surface, or displaced or reacted with its atoms, and which is 1.57 eV lower in r²SCAN+rVV10, 1.11 eV lower in PBEsol and 1.17 eV lower in RPBE. So any barriers are those of a metastable adatom, and the barrier to that structure, which wasn't calculated, may be lower.", "In r²SCAN+rVV10, PBEsol and RPBE a path between sites leads down into a rearranged structure, on the corrected potential. It wasn't counted as a hop, so the atom may well sink or react before it hops, and no rates are given.", "The methods give the adatom unlike spins at its lowest site, with 1.8 μB in r²SCAN+rVV10, 0.0 μB in PBEsol and 0.7 μB in RPBE."]}, "run_times": ["r²SCAN+rVV10 relaxation of a bulk metal in the DFT code (1 atoms): 7 s on 8 vCPUs (AMD EPYC).", "r²SCAN+rVV10 relaxation of a clean slab (80 atoms): 227 s on 16 vCPUs (Intel Xeon 6975P-C).", "search for sites and paths on the learned potential PET-MAD-S v1.6.0 (81 atoms): 994 s on 8 vCPUs (Intel Xeon).", "r²SCAN+rVV10 single points that steer the search in the DFT code, 6 runs (81 atoms): 11 to 17 s each on one H100.", "search for sites and paths on the learned potential PET-MAD-S v1.6.0, corrected to the DFT points so far, 13 runs (81 atoms): 283 to 1,426 s each on 8 vCPUs (AMD EPYC, Intel Xeon).", "r²SCAN+rVV10 points that settle a minimum, and its search for lower states, in the DFT code, 5 runs (81 atoms): 27 to 46 s each on one H100.", "r²SCAN+rVV10 points that settle a saddle, and its search for lower states, in the DFT code, 4 runs (81 atoms): 36 to 87 s each on one H100.", "r²SCAN+rVV10 single point of a clean slab, with the search for lower states, in the DFT code (80 atoms): 194 s on 16 vCPUs (Intel Xeon).", "r²SCAN+rVV10 states of a free atom in the DFT code (1 atoms): 89 s on 8 vCPUs (AMD EPYC).", "r²SCAN+rVV10 single points for the adatom's vibrations in the DFT code, 4 runs (81 atoms): 26 to 33 s each on one H100.", "PBEsol relaxation of a bulk metal in the DFT code (1 atoms): 5 s on 8 vCPUs (AMD EPYC).", "PBEsol relaxation of a clean slab, 2 runs (80 atoms): 22 to 77 s each on 16 vCPUs (Intel Xeon).", "PBEsol single point of a clean slab, with the search for lower states, in the DFT code (80 atoms): 128 s on 16 vCPUs (Intel Xeon).", "PBEsol states of a free atom in the DFT code (1 atoms): 28 s on 8 vCPUs (AMD EPYC).", "PBEsol points that settle a minimum, and its search for lower states, in the DFT code, 7 runs (81 atoms): 24 to 41 s each on one H100.", "PBEsol points that settle a saddle, and its search for lower states, in the DFT code, 4 runs (81 atoms): 30 to 48 s each on one H100.", "RPBE relaxation of a bulk metal in the DFT code (1 atoms): 6 s on 8 vCPUs (AMD EPYC).", "RPBE relaxation of a clean slab, 2 runs (80 atoms): 27 to 114 s each on 16 vCPUs (Intel Xeon, Intel Xeon 6975P-C).", "RPBE single point of a clean slab, with the search for lower states, in the DFT code (80 atoms): 258 s on 16 vCPUs (AMD EPYC 9755).", "RPBE states of a free atom in the DFT code (1 atoms): 17 s on 8 vCPUs (AMD EPYC).", "RPBE points that settle a minimum, and its search for lower states, in the DFT code, 5 runs (81 atoms): 26 to 55 s each on one H100.", "RPBE points that settle a saddle, and its search for lower states, in the DFT code, 4 runs (81 atoms): 34 to 45 s each on one H100.", "RPBE single points that steer the search in the DFT code, 2 runs (81 atoms): 14 to 17 s each on one H100.", "PBEsol single points that steer the search in the DFT code, 2 runs (81 atoms): 12 to 13 s each on one H100."]}